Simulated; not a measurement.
{"formula": "Ca4Sn3GeN8", "space_group": "R-3m", "property": "lattice thermal conductivity", "of": {"temperature_K": 300}, "method": {"name": "the phonons' Boltzmann equation with three-phonon, four-phonon and isotope scattering, and wave-like tunnelling between branches, on forces from r²SCAN", "program": "The DFT code, phono3py 4.13 and FourPhonon 1.3, with our own scripts for the force constants", "known_error": "In our test of r²SCAN near 300 K on 7 crystals with such strongly damped phonons, it was typically a factor of 1.4 from the measured value, and mostly too low."}, "notes": ["Sn and Ge are ordered here on sites with like surroundings, over which a real sample may mix them at random. The conductivity is the ordered model's. Scattering by disorder is left out, so the disordered alloy's may be several times lower, above all where it mixes unlike masses.", "The conductivity is a mean over directions, for the perfect lattice as it is at 0 K, whether or not that survives to this temperature.", "The force constants were fitted to the forces in 84 randomly displaced supercells, with Born charges found by perturbation theory with r²SCAN.", "The strongest bonds set the cubic forces' share, which says little of a loosely held atom.", "The carriers' medians are weighted by the heat that each mode carries, and that of the free path needn't be the product of the other two. These medians follow whichever modes still carry the heat, so more scattering can raise them.", "Branches are counted from the lowest at each wavevector.", "The phonons' mesh has 441 wavevectors, and a listed mode's share of the heat is that of all its equivalent wavevectors together. The modes nearest Γ also stand for the longer waves that the mesh misses, so their shares, and those of the lowest frequencies, depend on the mesh. The four-phonon rates are sampled at random, so the lifetime and share of a mode that is scattered mostly that way can be far off.", "Tunnelling between branches is in the conductivity, and is left out of the shares of the heat and of the medians.", "This cell is nearly made up of copies of a smaller one, whose branches it folds together, so tunnelling's share isn't settled. In our test, on structures that a learned potential relaxed and with its forces, practically pure MgO, Si and AlN in cells of 16 to 64 atoms got 11 to 25% less conductivity than in their own cells, and up to 22% of it counted as tunnelling, against under 1%.", "An element's sites are numbered in the order in which the structure lists them.", "Wavevectors q are in the reciprocal axes of the conventional cell.", "The values leave out spin–orbit coupling.", "The remaining notes are on the crystal's structure and ground state.", "The gap in r²SCAN is typically 20 to 30% too narrow, by our tests."], "caution": "Some of these results are doubtful; see the notes after them.", "values": {"conductivity_W_per_m_K": 3.7, "conductivity_by_axis_W_per_m_K": {"a": 3.9, "b": 3.9, "c": 3.4}, "isotopically_pure_conductivity_W_per_m_K": 3.8, "conductivity_in_100_nm_grains_W_per_m_K": 3.0, "conductivity_by_axis_within_one_100_nm_grain_W_per_m_K": {"a": 3.4, "b": 3.4, "c": 2.2}, "frequency_below_which_heat_is_carried_in_100_nm_grains_cm-1": {"50%": 116, "90%": 305}, "percent_of_heat_by_the_lowest_three_branches_in_100_nm_grains": 50, "lattice_thermal_diffusivity_mm2_per_s": 1.4, "isochoric_heat_capacity_MJ_per_m3_K": 2.6, "heat_carriers": {"median_free_path_nm": 11, "median_speed_km_per_s": 3.8, "median_lifetime_ps": 2.9, "percent_of_heat_capacity_that_carries_half_the_heat": 0.81}, "frequency_below_which_heat_is_carried_cm-1": {"50%": 78, "90%": 287}, "percent_of_heat_by_frequency_cm-1": {"0 to 50": 16, "50 to 100": 40, "100 to 150": 9, "150 to 200": 10, "200 to 250": 12, "250 to 300": 4, "300 to 350": 5, "over 350": 4}, "percent_of_heat_by_branch": {"1": 11, "2": 23, "3": 26, "4": 1, "5": 2, "6": 1, "7 to 48": 35}, "modes_that_carry_the_most_heat": [{"branch": 3, "at": "q = (0, 0, 1/3)", "equivalent_wavevectors": 2, "frequency_cm-1": 50, "speed_km_per_s": 7.3, "lifetime_ps": 41, "percent_of_heat": 10.6}, {"branch": 3, "at": "q = (1/7, 0, 0)", "equivalent_wavevectors": 6, "frequency_cm-1": 61, "speed_km_per_s": 7.1, "lifetime_ps": 6.8, "percent_of_heat": 5.8}, {"branch": 3, "at": "q = (1/7, 0, 1/3)", "equivalent_wavevectors": 6, "frequency_cm-1": 78, "speed_km_per_s": 6.8, "lifetime_ps": 6.9, "percent_of_heat": 4.4}, {"branch": 2, "at": "q = (0, 1/7, 1/3)", "equivalent_wavevectors": 6, "frequency_cm-1": 49, "speed_km_per_s": 4.3, "lifetime_ps": 16, "percent_of_heat": 4.2}, {"branch": 1, "at": "q = (0, 1/7, 1/3)", "equivalent_wavevectors": 6, "frequency_cm-1": 47, "speed_km_per_s": 4.0, "lifetime_ps": 12, "percent_of_heat": 2.7}, {"branch": 1, "at": "q = (1/7, 0, 0)", "equivalent_wavevectors": 6, "frequency_cm-1": 33, "speed_km_per_s": 3.9, "lifetime_ps": 9.7, "percent_of_heat": 2.6}, {"branch": 2, "at": "q = (1/7, 1/7, 1/3)", "equivalent_wavevectors": 12, "frequency_cm-1": 68, "speed_km_per_s": 4.0, "lifetime_ps": 6.5, "percent_of_heat": 2.4}, {"branch": 2, "at": "q = (1/7, 0, 1/3)", "equivalent_wavevectors": 6, "frequency_cm-1": 46, "speed_km_per_s": 4.3, "lifetime_ps": 8.7, "percent_of_heat": 2.2}], "heat_capacity_weighted_anharmonic_linewidth_percent_of_frequency": 4.7, "cubic_forces_at_classical_thermal_displacements_percent_of_harmonic": 12, "four_phonon_percent_of_heat_carrying_phonons_scattering": 16, "tunnelling_percent_of_conductivity": null}, "structure": {"cell": {"a": 6.531, "c": 16.426}, "sites": [["Ca", "3a", 0, 0, 0], ["Ca", "9e", 0.5, 0, 0], ["Sn", "9d", 0.5, 0, 0.5], ["Ge", "3b", 0, 0, 0.5], ["N", "6c", 0, 0, 0.2392], ["N", "18h", 0.1616, 0.8384, 0.5708]], "relaxed_in": "r²SCAN", "starting_structure": "a calculated one from the Alexandria database"}, "ground_state": {"method": "r²SCAN", "program": "dft", "energy_above_hull_meV_per_atom": 102, "magnetic_order": "none"}, "notes_on_the_results": {"notes": ["The conductivity would be 20% higher without four-phonon scattering, and unchanged in the relaxation-time approximation.", "Our own correction for the longest sound waves, which phono3py's mesh samples poorly, gives 12% of the conductivity.", "The grains' walls are taken to scatter every phonon. The conductivity in grains includes 0.66 W/(m K) of tunnelling, which was calculated again with the walls' scattering added to the modes' widths. The values by axis within one grain include tunnelling.", "Tunnelling isn't calculated again for the mean values without four-phonon scattering and with one isotope of each element, but is held at 0.66 W/(m K).", "By the fitted force constants, the lowest optical mode at Γ is 104 cm⁻¹, moving the atoms mostly perpendicular to c, with 53% of its kinetic energy on Ge, 22% on Sn and 19% on Ca (11% on Ca1); and the lowest mode of the waves that double the cell, at q = (0, 0, 3/2), is 79 cm⁻¹, moving the atoms mostly perpendicular to c, with 60% of its kinetic energy on Sn and 36% on Ge. A mode can be low because its atoms are heavy, so these shares needn't show which atom is held most loosely.", "At 300 K its phonons are strongly damped. Heat then also shifts their frequencies, which is left out, and can change the value by a third or more.", "A separate calculation of its harmonic spectrum, by frozen waves, found no imaginary mode at its own wavevectors."]}, "run_times": {"this_property": ["Drawing of randomly displaced supercells: 2 s on 4 vCPUs (AMD EPYC).", "r²SCAN single point, 86 runs: from 12 s (48 atoms, 12 k-points) to 55 s (80 atoms, 12 k-points) on 16 vCPUs (Intel Xeon), summing to 37 min.", "r²SCAN single point, 2 runs (48 atoms, 9 k-points): 55 to 56 s each on 4 vCPUs (Intel Xeon).", "r²SCAN DFPT permittivity and Born charges with their ground state (16 atoms, 4×4×4 k-mesh, further k-points of its own for the field's response): 45 s on 16 vCPUs (Intel Xeon).", "phono3py and FourPhonon, phonon Boltzmann transport with three-phonon scattering and randomly sampled four-phonon processes, after a fit of force constants to given forces (16 atoms, 441 three-phonon q-points): 3.1 min on 16 vCPUs (AMD EPYC).", "Together these used 11 vCPU-hours."]}}